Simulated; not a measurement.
{"film": "amorphous InGaZnO₄ of low density (5.24 g/cm³)", "defect": "an oxygen vacancy", "series": "Oxygen vacancies in amorphous InGaZnO₄ of low density (5.24 g/cm³), from site to site", "method": "Plane-wave PAW DFT in our DFT code, at the one k-point (¼, ¼, ¼) and at the film's own fixed lattice. r²SCAN found the structures, with the middle of a smooth cutoff at 330 eV in the searches and then at 540 eV. HSE06, DD-PBE0 and HISS are single points at those structures, at 510 eV. DD-PBE0 has 1/ε∞ = 0.307 of exact exchange, by the film's calculated ε∞, and HISS is a double range-separated hybrid. An even number of electrons was relaxed without spin, and then tested for a lower magnetic state in r²SCAN, but in the hybrids only at saddles with a narrow gap. \"HSE06, relaxed\" is no single point, but has each structure converged again in HSE06. At each charge DFT relaxed starting structures about the site, and for a full shell that stayed there a learned potential proposed more. The lowest form at the site was taken, which needn't be the lowest in the cell. Where hops were searched, it then settled, step by step, into any lower minimum that it reaches with its electrons kept, either over less than 0.2 eV or, if that minimum is no hop away, by a way no higher than its lowest hop. Values are for the settled form unless they say otherwise. A vacancy lies at that O site of the perfect film which is left over when all O are matched to those by the least movement, so it can move while trapped electrons stay on some of the same metals. An ionised one often settles at another site, and its main level then includes that move. Annealing, which wasn't done, would let an ionised one find lower sites and the glass close up further about it, and so raise its levels. A formation energy has the Fermi level at the conduction edge, counts O from ½O₂ and H from ½H₂ at rest, and has Kumagai and Oba's correction for a charge's images. A level (q/q′) is the Fermi level at which those charges tie. Levels are counted from the same method's conduction edge in the perfect cell, with its atoms at rest, so a negative one is in the gap and a positive one in the band. That edge is at Γ, from a 2×2×2 mesh. Electrons that spread over more than a quarter of the atoms are the band's, and give no value. Atoms' shares and charges, lengths and harmonic wavenumbers are r²SCAN's. A free energy adds the ideal gas and three modes for each atom that comes or goes, and no other change in the film's vibrations or edges. To see whether the glass itself had relaxed, each full shell's form was undone, with any missing O put back in the best of up to 25 holes. A form one hop away wasn't, and may include such a gain. It's the end of one of the lowest few hops, and others may end lower. In, Ga and Zn count as bonded to O within 2.65, 2.35 and 2.5 Å, and to H within 2.45, 2.2 and 2.25. A bond to O is broken or made if it passes that by 0.15 Å on both sides. Coordinates are in Å from the O, the vacant site, the H or the middle of two H.", "film's_making": "The film is modelled by 8 cubic, periodic and stoichiometric cells of 168 atoms, with no surface and no hydrogen of their own. A learned potential cooled each from a melt, at 10 K/ps from 1,900 to 700 K, in a swollen box that it then released, which left it less dense, with wider voids. r²SCAN relaxed the cells to zero pressure, though a cube keeps a shear stress of about 1 GPa, and aged them: it put a vacancy (neutral, and +2) or a proton at each O, or a hydride beside each metal atom, relaxed, undid that and relaxed again, and kept any form that was over 0.04 eV lower with no O–O or metal–metal bond. A wider search can still find lower ones. A sputtered or ALD film isn't made so, and its structure may differ.", "known_errors": "At 34 sites r²SCAN's search was repeated with twice the effort and another seed. Of their 60 forms, 49 kept their energy within 0.05 eV. Seven came out lower, by up to 0.4 eV (about 30% of r²SCAN's gap), and four higher, by up to 0.75. Forms in five compositions were relaxed again in cells eight times as large, in r²SCAN at the lower cutoff and with no new search. Some bare vacancies then gave their electrons to the band, and fell by 0.4 to 1.5 eV (30% of r²SCAN's gap or more), so the small cell can hold forms that a film wouldn't. They were all three neutral ones whose filled level lay within 0.3 eV of the conduction edge, three of 13 from there to 0.7, and seven of nine at +1 within 0.6, but none of 13 deeper forms. With electrons kept at the defect, 39 levels moved by 0.05 eV (root mean square; 4% of that gap), and 81 formation energies by 0.06, but 20 others, in which more than five atoms move over 0.5 Å, by 0.18 (15%). At the same structures, 16 r²SCAN levels differed in VASP by 0.04 eV, and 40 formation energies by 0.07 (root mean squares; 3 and 5% of the gap). From each method's conduction edge, 29 levels lay on average 0.57 eV higher in r²SCAN than in the RPA with G₀W₀'s edge, and 0.40 higher in HSE06 (19 and 14% of G₀W₀'s gap). DD-PBE0's and HISS's differed from the RPA's by 2 and 5% of it (root mean squares), though their gaps are 17% wider. Where the ionised vacancy barely stays at its site, how far it settles depends on the search. ", "lab_check": "We found no measured thermodynamic level or formation energy of this defect in an amorphous film, so those and their trends with composition are unchecked. In crystalline ZnO, each method makes the vacancy deep, with no stable +1 charge, as is observed. Its filled level's depth there was 32% (1.0 eV) less than its absorption peak's energy in HSE06, which misses our bar of 0.8 eV, and 9 to 11% less in DD-PBE0 and HISS. With no bar set, 53 neutral vacancies' filled levels in amorphous InGaZnO₄ were compared with the mean optical depths of states in two sorts of transistor, which were put down to vacancies only by comparison with DFT. On average HSE06's were 17 and 31% too shallow, DD-PBE0's 36 and 13% too deep, and HISS's within 15%. HSE06's gap of amorphous InGaZnO₄ is 21% under measured ones, and DD-PBE0's and HISS's are 8 to 9% over.", "cell": {"atoms": "In24 Ga24 Zn24 O96", "side_Å": 13.43, "film's_density_g/cm³": 5.24}, "site": "cell 7, site 102 (In2GaZn), an O that was chosen at random, apart from its cell's others", "that_O_in_the_perfect_film": {"its_metals_(and_how_many_O_each_has)": "Ga at 1.89 Å (4 O), Zn at 1.96 Å (4 O), In at 2.21 Å (4 O), In at 2.31 Å (6 O)", "Bader_charge_e": -1.3, "electron's_potential_energy_over_the_mean_at_O_eV": -0.75, "atoms_within_3.5_Å_xyz": "O 0.00 0.00 0.00; Ga -0.24 1.14 1.49; Zn 0.48 -1.90 0.09; In -1.59 0.23 -1.53; In 1.83 1.11 -0.88; O 1.20 2.20 0.93; O 1.94 -1.01 -1.55; O -1.29 2.25 -1.56; O -1.90 1.88 1.52; O -1.02 -2.83 0.76; O -2.89 -1.00 -0.70; O 0.20 0.65 3.21; O 1.32 1.25 -2.91"}, "cell's_gap_eV": {"r²SCAN": 1.35, "HSE06": 2.48, "DD-PBE0": 3.72, "HISS": 3.36, "HSE06, relaxed": 2.5}, "calculated_static_permittivity_in_the_correction": 10.0, "charges": [{"charge": "+2", "starting_structures": "26, of which 3 went to another place or bonding", "has_settled_at_another_O_site": {"its_metals_(and_how_many_O_each_has)": "Ga at 1.82 Å (4 O), Zn at 1.88 Å (4 O), In at 2.16 Å (5 O)", "Bader_charge_e": -1.28, "electron's_potential_energy_over_the_mean_at_O_eV": 0.16}, "from_the_chosen_site_Å": 3.1, "film's_change": {"furthest_move": "O by 3.17 Å", "move_over_0.5_Å": "8 O, 2 Zn, 2 Ga and 3 In", "bonds_broken": "3 In–O, 2 Ga–O and 3 Zn–O", "bonds_made": "5 In–O, 3 Ga–O and 3 Zn–O"}, "atoms_within_3.5_Å_xyz": "Zn 1.24 0.91 -0.92; O -0.59 1.45 -1.02; In -2.16 0.74 0.13; O -1.66 -0.70 1.64; Ga -0.01 -1.26 2.19; O 1.70 -0.68 1.99; O 2.62 -0.50 -0.75; O 2.05 2.35 0.21; O -3.19 -0.49 -1.15; Ga 3.05 -1.40 0.83; O 0.13 -3.04 1.69", "formation_energy_eV": {"r²SCAN": 3.01, "HSE06": 3.22, "DD-PBE0": 4.28, "HISS": 4.07, "HSE06, relaxed": 3.29}, "of_which_the_images'_correction_in_r²SCAN_eV": 0.44, "a_lower_form_one_hop_away": {"hop": "the vacancy moves", "barrier_in_r²SCAN_eV": 1.01, "formation_energy_eV": {"r²SCAN": 2.67, "HSE06": 2.87, "DD-PBE0": 3.95, "HISS": 3.73, "HSE06, relaxed": 2.97}}, "formation_energy_at_the_chosen_site,_before_it_settles_eV": {"r²SCAN": 3.64, "HSE06": 3.93, "DD-PBE0": 5.09, "HISS": 4.95, "HSE06, relaxed": 4.0}}, {"charge": "+1", "starting_structures": "4, of which 1 gave electrons to the conduction band", "trapped_electrons": {"of_the_highest_filled_level": "Ga with 3 O has 34% (and gains 0.51 e), Zn with 4 O has 5% (and gains 0.01 e)", "closest_of_those_metals": "Ga–Zn at 3.78 Å, against 3.42 in the perfect film"}, "film's_change": {"furthest_move": "O by 0.95 Å", "move_over_0.5_Å": "4 O, 1 In and 2 Zn", "bonds_broken": "1 In–O and 1 Zn–O", "bonds_made": "2 In–O and 1 Zn–O"}, "trapped_electrons'_Kohn–Sham_level_eV": {"r²SCAN": -0.72, "HSE06": -1.21, "DD-PBE0": -2.27, "HISS": -1.69, "HSE06, relaxed": -1.26}, "formation_energy_eV": {"r²SCAN": 4.38, "HSE06": 4.47, "DD-PBE0": 5.11, "HISS": 5.21, "HSE06, relaxed": 4.52}, "of_which_the_images'_correction_in_r²SCAN_eV": 0.14}, {"charge": "0", "starting_structures": "35, of which 5 gave electrons to the conduction band", "trapped_electrons": {"of_the_highest_filled_level": "Zn with 2 O has 21% (and gains 0.48 e), Ga with 3 O has 21% (and gains 0.68 e)", "closest_of_those_metals": "Zn–Ga at 2.51 Å, against 3.42 in the perfect film"}, "film's_change": {"furthest_move": "In by 0.93 Å", "move_over_0.5_Å": "1 In, 2 Zn and 1 O", "bonds_broken": "1 Zn–O", "bonds_made": "1 In–O"}, "atoms_within_3.5_Å_xyz": "Ga -0.17 0.70 1.45; Zn 0.31 -1.60 0.56; O 1.13 1.98 0.76; In 1.97 1.15 -1.00; O 1.81 -0.91 -1.58; O -1.76 1.71 1.50; O -2.46 -1.25 -0.80; O -1.46 2.10 -1.78; In -2.36 0.27 -2.07; O -1.02 -2.95 0.78; O 0.23 0.70 3.31; O 1.83 -2.92 0.32", "trapped_electrons'_Kohn–Sham_level_eV": {"r²SCAN": -1.03, "HSE06": -1.7, "DD-PBE0": -2.79, "HISS": -2.24, "HSE06, relaxed": -1.74}, "formation_energy_eV": {"r²SCAN": 3.91, "HSE06": 3.73, "DD-PBE0": 3.81, "HISS": 4.05, "HSE06, relaxed": 3.73}, "a_lower_form_one_hop_away": {"hop": "the vacancy moves", "barrier_in_r²SCAN_eV": 0.36, "formation_energy_eV": {"r²SCAN": 2.43, "HSE06": 2.22, "DD-PBE0": 2.34, "HISS": 2.64}}}], "level_(+2/0)_from_the_conduction_edge_eV": {"r²SCAN": 0.45, "HSE06": 0.25, "DD-PBE0": -0.23, "HISS": -0.01, "HSE06, relaxed": 0.22}, "that_level_with_the_lower_forms_one_hop_away_eV": {"r²SCAN": -0.12, "HSE06": -0.32, "DD-PBE0": -0.8, "HISS": -0.55}, "stable_charge_at_the_conduction_edge,_before_any_hop": {"r²SCAN": "+2", "HSE06": "+2", "DD-PBE0": "0", "HISS": "0", "HSE06, relaxed": "+2"}, "those_methods_agree_on_it": false, "levels_with_every_charge_at_the_chosen_site_eV": {"(+2/0)": {"r²SCAN": 0.13, "HSE06": -0.1, "DD-PBE0": -0.64, "HISS": -0.45, "HSE06, relaxed": -0.14}, "(+2/+1)": {"r²SCAN": 0.74, "HSE06": 0.55, "DD-PBE0": 0.02, "HISS": 0.26, "HSE06, relaxed": 0.52}, "(+1/0)": {"r²SCAN": -0.47, "HSE06": -0.75, "DD-PBE0": -1.29, "HISS": -1.17, "HSE06, relaxed": -0.79}}, "correlation_energy_U_there,_the_second_electron's_level_less_the_first's_eV": {"r²SCAN": -1.21, "HSE06": -1.29, "DD-PBE0": -1.31, "HISS": -1.43, "HSE06, relaxed": -1.31}, "notes": ["At charge +2, the film doesn't go back once the defect is undone, but in r²SCAN stays 0.18 eV over where it began.", "In r²SCAN and HSE06, the other charge is the stable one after that hop."], "note_on_the_runs": "A run of rough relaxations has up to four, with the time of all and the steps of the longest.", "run_times": ["rough r²SCAN relaxations of a search, in our DFT code, 40 runs (167 to 168 atoms): 51 to 773 s each on 8 vCPUs (AMD EPYC, Intel Xeon).", "relaxations with a learned potential, and not DFT, 2 runs (167 atoms): 6 s each on one shared H100.", "r²SCAN relaxation and single point, in our DFT code, 5 runs (167 to 168 atoms): 241 to 667 s each on 8 vCPUs (AMD EPYC, Intel Xeon).", "single points in HSE06, DD-PBE0, HISS, with the search for lower states, in our DFT code, 5 runs (167 to 168 atoms): 49 to 110 s each on one H200.", "HSE06 relaxation and single point, in our DFT code, 5 runs (167 to 168 atoms): 26 to 47 s each on one H200.", "rough r²SCAN relaxations of a search, in our DFT code, 9 runs (167 to 168 atoms): 220 to 1,508 s each on 4 vCPUs (AMD EPYC, Intel Xeon).", "the molecule O₂ in each method, in our DFT code (2 atoms): 46 s on one H200.", "r²SCAN force constants by finite differences, in our DFT code (168 atoms): 294 s on 8 vCPUs (AMD EPYC).", "r²SCAN relaxation and single point, in our DFT code (168 atoms): 15 s on one H200.", "single points in r²SCAN, HSE06, DD-PBE0, HISS, with the search for lower states, in our DFT code (168 atoms): 134 s on one H200.", "single points in HSE06, with the search for lower states, in our DFT code (168 atoms): 38 s on one H200."]}